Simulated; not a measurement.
{"formula": "NaBa3TaO6", "space_group": "R-3c", "property": "point defect", "of": {"defect": "K on Ba's site"}, "method": {"name": "r²SCAN supercell at one k-point, searched from several starting structures in PBEsol, relaxed in VASP, given its energies by single points in our DFT code, corrected for its size, and set against HSE06's band edges", "program": "VASP 6.6.1 for the supercells' structures, with our DFT code for their energies, our DFT code for the band edges and the permittivity, and pydefect 0.10.1 for the correction", "known_error": "Twenty-four acceptors' levels were 0.26 eV from measured ones on average, and mostly too deep, and localised holes were up to 0.8 eV too deep; formation energies were 0.5 eV off for Schottky and Frenkel pairs, nearly all in halides, and a like calculation of neutral oxygen vacancies was 0.8 eV off. All those tests but the oxygen vacancies' had VASP's energies for the supercells, and not our DFT code's. The cells weren't relaxed again in our DFT code, which would usually change the energies only slightly. A capture's relaxation and emission peak are more sensitive to that."}, "notes": ["Charges from +1 to −1 were calculated, in a supercell of 66 atoms whose images lie 10.3 Å apart. There, at one mean-value k-point, away from Γ, VASP relaxed ten defect structures with PBEsol, and then, with r²SCAN, the best at each charge that the defect held. A relaxation stops, often at its first step in the second functional, once it is predicted to gain under 4 meV more in the first or 8 meV in the second, and that gain is counted. One that runs out of steps may have up to 50 meV left. The size correction (after Kumagai and Oba) uses a static permittivity of 15 to 22 by axis.", "The remaining notes are on the crystal's structure and ground state.", "In a wide-gap oxide of Ti, V, Nb, Ta, Mo or W, the gap in r²SCAN is typically 0 to 15% below the measured edge of absorption, by our tests."], "caution": "Some of these results are doubtful; see the notes after them.", "values": {"host_band_gap_eV": 4.92, "stable_charges": null, "transition_levels": [{"charges": "+1/0", "above_valence_band_eV": null, "below_conduction_band_eV": null}, {"charges": "0/-1", "above_valence_band_eV": null, "below_conduction_band_eV": null}], "formation_energy_with_fermi_level_at_valence_band_top_eV": {"+1": null, "0": 0.98, "-1": 1.98}, "formation_energy_with_fermi_level_in_mid_gap_eV": -0.49, "growth_for_these_energies": {"favours_the_defect": "most", "chemical_potentials_from_elements_at_0_K_eV": {"K": -1.35, "Ba": -4.5}, "in_equilibrium_with": ["O₂ gas at 1000 K and 1 bar", "solid Na₃TaO₄ (structure by analogy)", "solid K₃TaO₄ (structure by analogy)", "solid K₅TaO₅ (structure by analogy)"]}, "unpaired_electrons": {"+1": null, "0": 1, "-1": 0}, "capture_of_a_carrier": {"charge_before": 0, "captures": "electron", "zero_phonon_line_eV": 3.92, "relaxation_energy_eV": 1.22, "mean_phonon_energy_meV": 47, "huang_rhys_factor": 25.9, "classical_barrier_to_nonradiative_capture_eV": 1.49, "emission_peak_if_radiative_eV": 2.7, "emission_width_at_300_K_eV": 0.67}}, "structure": {"cell": {"a": 10.296, "c": 11.936}, "sites": [["Na", "6a", 0, 0, 0.25], ["Ba", "18e", 0.3513, 0, 0.25], ["Ta", "6b", 0, 0, 0], ["O", "36f", 0.0202, 0.1683, 0.4021]], "relaxed_in": "r²SCAN", "starting_structure": "a calculated one from the Materials Project"}, "ground_state": {"method": "r²SCAN", "program": "our DFT code", "energy_above_hull_meV_per_atom": 0, "magnetic_order": "none"}, "notes_on_the_results": {"notes": ["Aligned by the mean electrostatic potential, HSE06's valence-band top lies 0.72 eV below r²SCAN's, and its conduction-band bottom 0.35 eV above r²SCAN's, whose gap is 3.85 eV with the supercell's settings. These values leave out spin–orbit coupling, which hardly changes the ground state's gap. Unless it is said below, a deep level stays put while those edges move, so its depth changes by that edge's shift.", "The formation energies and levels are from single points in our DFT code with r²SCAN, at the same k-point, on the structures that VASP relaxed: the perfect cell's and the defect's at charges of +1 and −1, and also as the trapped hole distorts it. The elements' energies are our DFT code's too, as the chemical potentials are. The structures, the spins, the orbitals that decide which states count and the relaxation that follows a capture are VASP's. So are r²SCAN's own gap and band edges above, and the energy by which the perfect crystal traps a carrier, which therefore compares only roughly with the energies here.", "The level (+1/0) isn't settled, since if the localised hole comes out too deep, it comes out too near the valence band. At the level (0/−1) the hole is localised on a pair of O that were 2.82 Å apart. Its energy is taken from the orbital that it empties, in the distorted cell with that orbital filled, since r²SCAN would spread it out, and moves with the valence-band top from r²SCAN to HSE06.", "At a charge of −1, it has 8 O at 2.75 to 3.07 Å, where Ba had 8 O at 2.70 to 3.00 Å. At a charge of +1, it has 8 O at 2.71 to 3.15 Å, where Ba had 8 O at 2.70 to 3.00 Å, and one O atom has moved 0.9 Å off its site, and two O have formed a bond of 1.53 Å. At a charge of 0 the defect has the localised hole. It is shared by two O, which close from 2.82 to 2.47 Å and hold 51% and 37% of its orbital.", "At a charge of 0 the defect can capture an electron from the conduction-band bottom, which frees 3.92 eV. The atoms then move, by 3.1 amu^½ Å in mass-weighted distance, and give 1.22 eV to phonons, so the emission peaks at 2.70 eV. Of that relaxation, 0.34 eV is the correction for the cell's size, mostly for the ions' polarisation beyond it. The motion and its forces are only those within the cell. By the forces that set off that motion, the phonons' mean energy is 47 meV, and so the Huang–Rhys factor is 26. That makes the band 0.57 eV wide at half its height in the cold, and 0.67 eV at 300 K. The two states' parabolas cross 1.5 eV up, which is the classical barrier to capture without light. Any error in HSE06's gap passes into these energies. Stiff modes rule the phonons' mean energy, so the Huang–Rhys factor is a lower bound. In our tests in GaN, this method's emission peaks were 0.15 to 0.9 eV too low.", "By this method a hole also traps itself in the perfect crystal, by 0.68 eV, so no more than the rest of its depth binds it to the defect.", "O₂ is taken as no richer than at 1000 K and 1 bar, and all else is at 0 K. With the Fermi level less than 2.95 eV below the conduction-band bottom its energy is below zero, so it would form until it had pushed the Fermi level back.", "The charge 0 is stable by only 0.24 eV, which is within this method's error, so it may not be stable at all. This K has no valence electron left to give once the defect's charge is −1, so at +1 the further holes are on the host's atoms. Only the nearest neighbours are listed, so longer bonds may be left out. In such a compound of Ta, HSE06's gap may be too wide as well as too narrow, and the levels' depths err with it. The edges' error also passes into the formation energies of charged states, and of those with a shallow or localised carrier.", "With two or more holes, this defect may have a lower structure than the search found, since two O atoms can then bond, and not every pair was tried. So the values that this is likeliest to change aren't given, and the others are for the structures that were found."]}, "run_times": {"this_property": ["Our DFT code, r²SCAN single point (22 atoms, 32 k-points): 14 s on 4 vCPUs (Intel Xeon).", "Our DFT code, HSE06 single point with band energies (22 atoms, 3×3×3 k-mesh, bands at 1 k-point): 92 s on 16 vCPUs (Intel Xeon).", "Our DFT code, r²SCAN single point with band energies (22 atoms, 54 k-points, bands at 4 k-points): 16 s on 4 vCPUs (Intel Xeon).", "Our DFT code, r²SCAN DFPT Γ-point phonons, permittivity and Born charges with their ground state (22 atoms, 32 k-points, further k-points of its own for the field's response): 48 s on 16 vCPUs (AMD EPYC).", "pydefect, finite-size charge corrections, 19 runs: 1 to 5 s each on 4 vCPUs, summing to 51 s.", "Our DFT code, r²SCAN single point, 4 runs (66 atoms, 1 k-point): from 11 s to 40 s (charged cell) on 4 vCPUs, summing to 2.1 min.", "Our DFT code, r²SCAN single point with band energies (22 atoms, 54 k-points, bands at 13 k-points): 40 s on 4 vCPUs (Intel Xeon).", "Its runs, timed or not, include those on the perfect crystal, and any on an element, but not those behind its hull of competing phases."]}}